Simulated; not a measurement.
{"title": "H₂O₂ breaking the Si–Ge back bond of (*Ge)₂(*SiH)SiH, on Si(100)-(2×1), with one H on each dimer atom", "sort": "cleavage of a back bond", "process": "chemical etching, by neutral molecules or atoms in a vacuum, with no ions, light or solvent", "equation": "(*Ge)₂(*SiH)SiH + H₂O₂(g) → (*Ge)(*SiH)SiH(OH) + *Ge(OH)", "notation": "A star marks an atom that is bound to the rest of the solid, a dot a dangling bond, and (g) one molecule or atom in the gas.", "surface": "Si(100)-(2×1), with one H on each dimer atom. Ge took the place of two of the Si atoms that bind the reacting atom to the solid.", "molecules": ["H₂O₂, hydrogen peroxide"], "series": [{"series": "A molecule breaks one of a surface atom's bonds (the proton's relay: none; the surface: Si(100)-(2×1), with one H on each dimer atom; the site: 1; the bond: to *Ge (a back bond); the atom's end groups: H; the atom's bonds to the solid: 3; the atom's replaced neighbours: 2 Ge)", "what_changes": "the etchant", "here": "H₂O₂"}, {"series": "A molecule breaks one of a surface atom's bonds (the etchant: H₂O₂; the proton's relay: none; the surface: Si(100)-(2×1), with one H on each dimer atom; the site: 1; the atom's end groups: H; the atom's bonds to the solid: 3; the atom's replaced neighbours: 2 Ge; the kind of bond: one to the solid)", "what_changes": "the bond", "here": "to *Ge (a back bond)"}, {"series": "A molecule breaks one of a surface atom's bonds (the etchant: H₂O₂; the proton's relay: none; the surface: Si(100)-(2×1), with one H on each dimer atom; the site: 1; the atom's end groups: H; the atom's bonds to the solid: 3; the kind of bond: one to the solid)", "what_changes": "the atom's replaced neighbours, and where an atom has unlike bonds the one that breaks", "here": "2 Ge, bond to *Ge (a back bond)"}], "method": {"slab": "The slab was cut from the bulk crystal, with 7 atomic layers and an H-capped back. The lowest 2 layers and their H are held. For this record DFT relaxed all but the 32 held atoms of the slab's 80 (Ge₂Si₅₄H₂₄), in a periodic cell of 10.87 by 10.87 Å at 90° (1.18 nm²) that is 27.5 Å high.", "dft": "Plane-wave PAW DFT, with a cutoff of 540 eV (around which the plane waves fade out), a 2×2 mesh of k-points shifted from Γ by 0.5 and 0.5 of a step, Gaussian smearing of 0.01 eV and a dipole correction. Each gas is one molecule in a box, at the same cutoff. Structures were converged on r²SCAN+rVV10's own forces, to 0.03 eV/Å unless a doubt says otherwise, by our optimiser, in which a learned potential only chooses the next point. Each energy is then a single point with a search for lower electronic states, magnetic ones included. The values in HSE06-D3(BJ), rev-vdW-DF2 and RPBE are such single points on r²SCAN+rVV10's structures, and not those methods' own minima or saddles. RPBE has no dispersion term, so can put a state that dispersion binds, as it does a large adsorbed molecule, far too high.", "search": "Paths were searched with the potential PET-MAD (PET-MAD-S 1.6, learned from r²SCAN without spin), with D3(BJ) added. From 2 choices of reacting atoms it relaxed 112 poses with the bonds half made, tried to climb from 16 of them to saddles, and drove the bonds from 26 other starts, and found 1 path. The lowest paths, if any, were then tried in DFT. Each saddle has a negative curvature in DFT, and was followed down on both sides. A lower path, or another reaction altogether, may exist. Any barrier between the gas and the path's start wasn't searched for in DFT. Beside those counts, a second search from 40 new starts, with another learned potential, offered DFT no further path. Paths that begin after some other reaction were refused. That was so for 6 of the first search's tries, so another reaction may come first. The lowest product was also sought by a second search, from new starts. Products with no other broken bond were also sought from every side of the bond. The searches for paths gave DFT none of this step. In a further try DFT led the etchant to the bond along 2 open lines, which PET-MAD had helped to choose. On a line, one of the etchant's atoms was held near points 0.2 Å apart while the rest relaxed roughly, and was then let go. Saddles were sought freely from the humps of any line that ended as asked. Of 2 starts, 1 gave the step's new bonds with no other change, and none took the etchant to another atom or bond. The path that is given came from that try.", "clusters": "A value “on a cluster” is the slab's in HSE06-D3(BJ), plus the named method's less HSE06-D3(BJ)'s on H18Ge2O2Si7, which is cut from each structure around the reacting atoms, with H on its 12 cut bonds. A gas is its own cluster. Those runs are the DFT code's, all-electron and scalar-relativistic, with the functionals in x2c-TZVPPall with added diffuse functions, and with no counterpoise correction. CCSD(T) is on restricted Hartree–Fock orbitals, with a frozen core and frozen natural orbitals, in x2c-TZVPPall, and MP2 adds the step to x2c-QZVPPall with diffuse functions, without extrapolating. Whatever the cluster leaves out, such as most of a molecule's binding by dispersion, stays the hybrid's. As a test of the cut, the change from r²SCAN+rVV10 to HSE06-D3(BJ) in the reaction energy differs by 0.01 eV between cluster and slab, or 0% of that value. The lowest product has a cluster of its own, around its reacting atoms and any other changed bonds, which is cut from the surface before the step too. No test of that cut is given.", "zero_point_terms": "They are harmonic, from the vibrations of 16 atoms at and around the reacting bonds, with all the others held.", "warnings": "The optimiser's points go through the program's interface for dynamics, which can warn of a trajectory's energy whenever the search jumps to an unrelated structure. A real change of electronic state at a given structure shows against its single point, and is then listed as a doubt."}, "known_errors": ["Where 17 saddles from the same search were set against experiments, mostly for small molecules on silicon and metals, r²SCAN+rVV10's energy from the gas was off by 0.38 eV on average (70% of their mean size), and too low in 16. Against seven measured activation energies of eliminations from silanes, halodisilanes and germanes in the gas, r²SCAN+rVV10 with zero-point terms was off by 0.18 eV on average (8%), and missed our mark on the changes between like reactions (0.28 eV off, or about 100% of their mean size). On those molecules ωB97M-V (7%) and CCSD(T) (5%) met our marks. The highest step of one atom's removal didn't predict the measured activation energies of eight whole etches of Si and SiO₂, and missed our mark. Three of those, all by halogens or their atoms, had a stage for which no path to a stable product was found, and the other five were off by 0.8 eV on average (about 80%).", "In a random 44 steps with a whole barrier, a harder search from another seed moved that by a mean 0.04 eV (3%), and lowered no highest saddle by over 0.05 eV, but in two it found only a barrier 0.3 or 0.5 eV (5 or 48%) higher. Of eight with a partial or stray path, it lowered one by 1.05 eV (75% of those barriers' mean). Of 11 with no barrier, it gave a saddle in one. ", "Energies are electronic ones, extrapolated to no smearing, with no zero-point, thermal or entropy terms and no spin–orbit coupling. They hold for this slab and coverage, and the slab's size wasn't varied for this case."], "doubts": ["In this step both of the molecule's halves form new bonds. A step in which one atom is taken and the rest escapes as a radical wasn't searched, and may be easier.", "This is the flat monohydride, whereas a wafer that was last cleaned in HF is rougher and richer in H.", "Some of these results are doubtful; see the notes after them."], "reacting_bonds": {"mechanism_searched": "The reacting Si atom gains OH, and the Ge atom from which it parts gains OH.", "site_and_mechanism": "directly", "bonds_to_form": ["Si49–O81", "Ge41–O82"], "bonds_to_break": ["O81–O82", "Si49–Ge41"]}, "outcome": "One saddle was found on the path. A free etchant may well be drawn to another atom first.", "values": [{"quantity": "barrier", "definition": "The energy of the saddle less that of the path's start.", "eV": {"r²SCAN+rVV10": 0.94, "CCSD(T) on a cluster": null, "HSE06-D3(BJ)": 1.38, "rev-vdW-DF2": 0.76, "RPBE": 0.93, "ωB97M-V on a cluster": null}, "agreement": "The slab's 3 methods with dispersion span 0.62 eV, or 66% of r²SCAN+rVV10's value.", "zero_point_term_to_add_eV": {"r²SCAN+rVV10": -0.09}}, {"quantity": "saddle's energy from the gas", "definition": "The energy of the saddle less that of the reactants apart. It's negative where the saddle lies below the gas's level.", "eV": {"r²SCAN+rVV10": 0.64, "CCSD(T) on a cluster": null, "HSE06-D3(BJ)": 1.12, "rev-vdW-DF2": 0.5, "RPBE": 1.08, "ωB97M-V on a cluster": null}, "agreement": "The slab's 3 methods with dispersion agree on the sign, and span 0.62 eV, or 97% of r²SCAN+rVV10's value. RPBE, without dispersion, has the same sign as r²SCAN+rVV10.", "zero_point_term_to_add_eV": {"r²SCAN+rVV10": -0.05}}, {"quantity": "reverse barrier", "definition": "The energy of the saddle less that of the path's end.", "eV": {"r²SCAN+rVV10": 4.13, "CCSD(T) on a cluster": null, "HSE06-D3(BJ)": 4.41, "rev-vdW-DF2": 3.76, "RPBE": 3.69, "ωB97M-V on a cluster": null}, "agreement": "The slab's 3 methods with dispersion span 0.65 eV, or 16% of r²SCAN+rVV10's value.", "zero_point_term_to_add_eV": {"r²SCAN+rVV10": -0.11}}, {"quantity": "largest rise", "definition": "Each method's own largest rise from one state to a later one, between the reactants and the products, among the states that it calculated. In r²SCAN+rVV10 it's from the path's start to the saddle.", "eV": {"r²SCAN+rVV10": 0.94, "CCSD(T) on a cluster": null, "HSE06-D3(BJ)": 1.38, "rev-vdW-DF2": 0.76, "RPBE": 1.08, "ωB97M-V on a cluster": null}, "agreement": "The slab's 3 methods with dispersion span 0.62 eV, or 66% of r²SCAN+rVV10's value.", "zero_point_term_to_add_eV": {"r²SCAN+rVV10": -0.09}}, {"quantity": "adsorption energy", "definition": "The energy of the path's start less that of the reactants apart. It's negative where the gas binds, before it reacts. Only places near the reacting sites were searched.", "eV": {"r²SCAN+rVV10": -0.31, "CCSD(T) on a cluster": -0.25, "HSE06-D3(BJ)": -0.26, "rev-vdW-DF2": -0.27, "RPBE": 0.15, "ωB97M-V on a cluster": -0.26}, "agreement": "The slab's 3 methods with dispersion agree on the sign, and span 0.05 eV, or 16% of r²SCAN+rVV10's value. RPBE, without dispersion, has the opposite sign to r²SCAN+rVV10.", "zero_point_term_to_add_eV": {"r²SCAN+rVV10": 0.04}}, {"quantity": "reaction energy", "definition": "The energy of the path's end less that of the reactants apart. It's negative where the step releases energy. The product is the minimum in which this path ends, and may not be the lowest.", "eV": {"r²SCAN+rVV10": -3.49, "CCSD(T) on a cluster": -3.43, "HSE06-D3(BJ)": -3.29, "rev-vdW-DF2": -3.26, "RPBE": -2.62, "ωB97M-V on a cluster": -3.51}, "agreement": "The slab's 3 methods with dispersion agree on the sign, and span 0.23 eV, or 7% of r²SCAN+rVV10's value. RPBE, without dispersion, has the same sign as r²SCAN+rVV10.", "zero_point_term_to_add_eV": {"r²SCAN+rVV10": 0.06}}, {"quantity": "reaction energy to the lowest product found", "definition": "The same equation's energy, to the lowest product of a separate search over sites and conformers, which a learned potential proposed and DFT relaxed. No path to that product was calculated. This case's series take this value. Its route or site: directly. In it Ge41 is bonded to O82, Si50, Si37 and Si34; Si49 is bonded to H73, O81, O82, Si52 and Ge48; O81 is bonded to H83 and Si49; O82 is bonded to H84, Ge41 and Si49.", "eV": {"r²SCAN+rVV10": -3.73, "CCSD(T) on a cluster": -3.67, "HSE06-D3(BJ)": -3.54, "rev-vdW-DF2": -3.46, "RPBE": -2.79, "ωB97M-V on a cluster": -3.77}, "agreement": "The slab's 3 methods with dispersion agree on the sign, and span 0.27 eV, or 7% of r²SCAN+rVV10's value. RPBE, without dispersion, has the same sign as r²SCAN+rVV10."}], "rate_constants": {"about": "log₁₀ of rates in s⁻¹ over one saddle at one site, by harmonic transition-state theory. Each takes its method's energies, and r²SCAN+rVV10's quantum vibrations of the atoms that the zero-point terms cover, with those under 50 cm⁻¹ raised to that. The spread is that of the methods with dispersion. It isn't the whole error, since tunnelling, other paths, anharmonic motion and the other atoms' entropy are left out. None is given where a barrier is too low for the theory, or from a molecule that the method binds by under 3kT. They haven't been checked against measurements, and aren't rates of growth or etching.", "tables": [{"of": "From the gas over the saddle. It's for a free site and an ideal gas at 1 Torr, and holds while adsorbed molecules mostly desorb again. None is given where they would mostly fill the site.", "rates": [{"celsius": 25, "log10_per_second": {"r²SCAN+rVV10": -8.2, "HSE06-D3(BJ)": -16.3, "rev-vdW-DF2": -5.8, "RPBE": -15.6}, "spread_in_decades": 10.5}, {"celsius": 250, "log10_per_second": {"r²SCAN+rVV10": -3.7, "HSE06-D3(BJ)": -8.3, "rev-vdW-DF2": -2.3, "RPBE": -7.9}, "spread_in_decades": 6.0}, {"celsius": 600, "log10_per_second": {"r²SCAN+rVV10": -1.0, "HSE06-D3(BJ)": -3.8, "rev-vdW-DF2": -0.2, "RPBE": -3.5}, "spread_in_decades": 3.6}]}, {"of": "From the path's start over the saddle. The molecule can desorb instead, so this doesn't rank gases by how readily they react.", "rates": [{"celsius": 25, "log10_per_second": {"r²SCAN+rVV10": -2.5, "HSE06-D3(BJ)": -9.9, "rev-vdW-DF2": 0.6, "RPBE": null}, "spread_in_decades": 10.5}, {"celsius": 250, "log10_per_second": {"r²SCAN+rVV10": 3.8, "HSE06-D3(BJ)": -0.4, "rev-vdW-DF2": 5.6, "RPBE": null}, "spread_in_decades": 6.0}, {"celsius": 600, "log10_per_second": {"r²SCAN+rVV10": 7.3, "HSE06-D3(BJ)": 4.7, "rev-vdW-DF2": 8.3, "RPBE": null}, "spread_in_decades": 3.6}]}, {"of": "Backwards from the path's end over the saddle.", "rates": [{"celsius": 25, "log10_per_second": {"r²SCAN+rVV10": -55.3, "HSE06-D3(BJ)": -60.1, "rev-vdW-DF2": -49.0, "RPBE": -47.9}, "spread_in_decades": 11.1}, {"celsius": 250, "log10_per_second": {"r²SCAN+rVV10": -25.8, "HSE06-D3(BJ)": -28.5, "rev-vdW-DF2": -22.2, "RPBE": -21.6}, "spread_in_decades": 6.3}, {"celsius": 600, "log10_per_second": {"r²SCAN+rVV10": -10.0, "HSE06-D3(BJ)": -11.6, "rev-vdW-DF2": -7.9, "RPBE": -7.5}, "spread_in_decades": 3.7}]}]}, "notes": ["CCSD(T) on a cluster gave no energy for the saddle. A closed shell or a doublet on the cluster can't stand for the slab's spin.", "ωB97M-V on a cluster gave no energy for the saddle. A closed shell or a doublet on the cluster can't stand for the slab's spin."], "states": {"about": "All of these are r²SCAN+rVV10's, unless a key names another method. An atom's number is its place in the cell, and a bonded neighbour is any atom within about 1.3 times the sum of the covalent radii, which at a saddle can be a mere contact. Energies count from the surface before the step, with any arriving gas far away. An imaginary wavenumber is from DFT's curvature along a direction that the optimiser's model gave, so its size is a lower limit. Stiff vibrations are the harmonic ones above 1300 cm⁻¹, of the atoms around the reacting bonds alone. Bader's charges are left out where their basins were doubtful, and on a slab with covalent bonds between like atoms, where their signs can mislead. Löwdin's are on another scale, and are too positive by the electrons that their orbitals miss, as their mean shows. Atoms' moments are Hirshfeld's. A slab's gap and edges are those of the whole thin slab at its k-points, surface states and underside included, so they aren't the material's own. Those points omit Γ, so they can overstate even the slab's gap, and serve only to compare states. Where a molecule has no bound empty level, its LUMO is a state of its box. The dipole is the whole cell's, and is positive where its positive end is on top.", "in_order": [{"state": "the surface before the step", "is": "a minimum", "lengths_Å": {"Si49–Ge41": 2.39}, "stiff_vibrations_per_cm": [2156, 2160, 2164], "bonded_neighbours_Å": {"Ge41": "Si49 2.39, Si50 2.39, Si37 2.39, Si34 2.41", "Si49": "H73 1.49, Ge48 2.39, Ge41 2.39, Si52 2.40"}, "loewdin_charges_e": {"Ge41": -0.1, "Si49": 0.21, "mean of all atoms": 0.04}, "gap_eV": {"r²SCAN+rVV10": 1.68, "HSE06-D3(BJ)": 2.11}, "band_edges_from_the_vacuum_eV": {"r²SCAN+rVV10": {"highest_filled": -5.21, "lowest_empty": -3.53}, "HSE06-D3(BJ)": {"highest_filled": -5.45, "lowest_empty": -3.34}}, "dipole_e_Å": 0.04}, {"state": "the arriving gas", "is": "a molecule of H₂O₂", "lengths_Å": {"O81–O82": 1.45}, "stiff_vibrations_per_cm": [1335, 1441, 3755, 3759], "bonded_neighbours_Å": {"O81": "H83 0.97, O82 1.45", "O82": "H84 0.97, O81 1.45"}, "loewdin_charges_e": {"O81": -0.36, "O82": -0.36, "mean of all atoms": 0.04}, "homo_lumo_gap_eV": {"r²SCAN+rVV10": 5.96, "HSE06-D3(BJ)": 7.36}}, {"state": "the path's start", "is": "a minimum", "energy_eV": -0.31, "lengths_Å": {"Si49–O81": 3.55, "Ge41–O82": 4.69, "O81–O82": 1.45, "Si49–Ge41": 2.39}, "stiff_vibrations_per_cm": [1356, 1423, 2101, 2160, 2177, 3639, 3656], "bonded_neighbours_Å": {"Ge41": "Si50 2.39, Si49 2.39, Si37 2.39, Si34 2.41", "Si49": "H73 1.50, Ge48 2.39, Ge41 2.39, Si52 2.40", "O81": "H83 0.97, O82 1.45", "O82": "H84 0.97, O81 1.45"}, "loewdin_charges_e": {"Ge41": -0.1, "Si49": 0.19, "O81": -0.35, "O82": -0.34, "mean of all atoms": 0.04}, "gap_eV": {"r²SCAN+rVV10": 1.68, "HSE06-D3(BJ)": 2.1}, "dipole_e_Å": -0.03}, {"state": "the saddle", "is": "a saddle", "energy_eV": 0.64, "lengths_Å": {"Si49–O81": 1.91, "Ge41–O82": 3.1, "O81–O82": 1.77, "Si49–Ge41": 2.43}, "angles_deg": {"O82–O81–Si49": 123, "Ge41–Si49–O81": 91, "O81–O82–Ge41": 74, "Si49–Ge41–O82": 70}, "imaginary_wavenumber_per_cm": 339, "stiff_vibrations_per_cm": [1784, 2145, 2166, 3687, 3752], "bonded_neighbours_Å": {"Ge41": "Si37 2.39, Si50 2.39, Si34 2.41, Si49 2.43", "Si49": "H73 1.57, O81 1.91, Ge48 2.39, Ge41 2.43, Si52 2.46", "O81": "H83 0.97, Si49 1.91", "O82": "H84 0.97"}, "loewdin_charges_e": {"Ge41": -0.07, "Si49": 0.43, "O81": -0.45, "O82": -0.49, "mean of all atoms": 0.04}, "moments_muB": {"cell": 0.0, "O82": -0.26}, "gap_eV": {"r²SCAN+rVV10": 0.59, "HSE06-D3(BJ)": 1.03}, "dipole_e_Å": 0.2}, {"state": "the path's end", "is": "a minimum", "energy_eV": -3.49, "lengths_Å": {"Si49–O81": 1.64, "Ge41–O82": 1.83, "O81–O82": 2.58, "Si49–Ge41": 3.88}, "stiff_vibrations_per_cm": [2102, 2142, 2168, 3746, 3784], "bonded_neighbours_Å": {"Ge41": "O82 1.83, Si50 2.37, Si34 2.38, Si37 2.41", "Si49": "H73 1.50, O81 1.64, Si52 2.38, Ge48 2.47", "O81": "H83 0.96, Si49 1.64", "O82": "H84 0.97, Ge41 1.83"}, "loewdin_charges_e": {"Ge41": 0.39, "Si49": 0.81, "O81": -0.73, "O82": -0.7, "mean of all atoms": 0.04}, "gap_eV": {"r²SCAN+rVV10": 1.81, "HSE06-D3(BJ)": 2.25}, "dipole_e_Å": -0.2}]}, "structures": {"about": "Positions in Å of the reacting groups and the atoms that hold them, with the vacuum along +z. The minima and saddles are r²SCAN+rVV10's. The slab is periodic in its plane, so two bonded atoms may be printed a cell apart.", "the path's start": "Si34 2.70 8.17 12.49; Si37 5.45 5.42 12.23; Ge41 4.16 6.73 13.75; Ge48 1.42 4.00 13.75; Si49 3.26 4.89 14.98; Si50 5.99 7.66 14.98; Si52 4.96 3.19 14.95; H73 2.90 5.25 16.39; O81 2.67 8.13 16.30; O82 2.16 8.56 17.59; H83 2.83 7.19 16.47; H84 1.22 8.63 17.39", "the saddle": "Si34 2.71 8.16 12.49; Si37 5.44 5.42 12.23; Ge41 4.15 6.71 13.77; Ge48 1.41 4.01 13.76; Si49 3.19 4.91 15.09; Si50 5.98 7.65 14.97; Si52 4.97 3.21 14.94; H73 2.84 4.27 16.48; O81 2.59 6.14 16.42; O82 2.69 7.90 16.23; H83 3.15 6.12 17.21; H84 1.74 8.03 16.36", "the path's end": "Si34 2.70 8.27 12.35; Si37 5.38 5.38 12.29; Ge41 4.22 6.99 13.66; Ge48 1.47 3.93 13.91; Si49 3.04 4.00 15.82; Si50 6.06 7.71 14.97; Si52 5.08 3.03 15.06; H73 2.58 2.73 16.47; O81 2.97 4.98 17.13; O82 3.10 6.42 14.99; H83 3.13 5.90 16.90; H84 2.18 6.47 14.71"}, "notes_on_the_results": {"doubts": ["The single point of the saddle has a force of 0.35 eV/Å, where the run that made its structure had 0.03. That run had no spin, and the single point has moments."]}, "run_times": ["r²SCAN+rVV10 relaxation, with the learned potential PET-MAD choosing the steps, 23 runs (80 to 84 atoms): 44 to 242 s each on 16 vCPUs (AMD EPYC, AMD EPYC 9755, Intel Xeon, Intel Xeon 6975P-C).", "r²SCAN+rVV10 single point, with a search for lower electronic states, 29 runs (80 to 84 atoms): 48 to 187 s each on 16 vCPUs (AMD EPYC, Intel Xeon, Intel Xeon 6975P-C).", "search for the step's paths with the learned potential PET-MAD and D3(BJ), 2 runs (84 atoms): 2,698 to 4,489 s each on 16 vCPUs (AMD EPYC).", "starts for a second search with the learned potential PET-MAD and D3(BJ), 2 runs (84 atoms): 176 to 334 s each on 8 vCPUs (AMD EPYC).", "searches for saddles and their ends with a learned potential, and not DFT, 2 runs (84 atoms): 66 to 135 s each on one shared H100.", "r²SCAN+rVV10 relaxation of a molecule in the DFT code, with the learned potential PET-MAD choosing the steps (4 atoms): 34 s on 8 vCPUs (Intel Xeon).", "r²SCAN+rVV10 single point of a molecule in the DFT code, with a search for lower electronic states (4 atoms): 22 s on 8 vCPUs (AMD EPYC).", "r²SCAN+rVV10 search for saddles and their ends in the DFT code, with the learned potential PET-MAD choosing the steps, 2 runs (84 atoms): 1,514 to 1,704 s each on 16 vCPUs (AMD EPYC, Intel Xeon).", "search for the lowest product with the learned potential PET-MAD and D3(BJ) (84 atoms): 461 s on 16 vCPUs (AMD EPYC).", "rev-vdW-DF2 single point of a molecule in the DFT code, with a search for lower electronic states (4 atoms): 14 s on 8 vCPUs (AMD EPYC).", "RPBE single point of a molecule in the DFT code, with a search for lower electronic states (4 atoms): 11 s on 8 vCPUs (AMD EPYC).", "HSE06-D3(BJ) single point of a molecule in the DFT code, with a search for lower electronic states (4 atoms): 21 s on 8 vCPUs (AMD EPYC).", "ωB97M-V single point of a molecule in the DFT code, with a search for lower electronic states (4 atoms): 61 s on 8 vCPUs (AMD EPYC).", "rev-vdW-DF2 single point, with a search for lower electronic states, 5 runs (80 to 84 atoms): 66 to 129 s each on 16 vCPUs (Intel Xeon, Intel Xeon 6975P-C).", "RPBE single point, with a search for lower electronic states, 5 runs (80 to 84 atoms): 49 to 129 s each on 16 vCPUs (Intel Xeon).", "HSE06-D3(BJ) single point, with a search for lower electronic states, 3 runs (80 to 84 atoms): 296 to 480 s each on 16 vCPUs (AMD EPYC, AMD EPYC 9755, Intel Xeon).", "ωB97M-V single point, with a search for lower electronic states, 3 runs (80 to 84 atoms): 1,022 to 1,880 s each on 16 vCPUs (AMD EPYC, Intel Xeon).", "r²SCAN+rVV10 force constants by finite differences in the DFT code, 10 runs (80 to 84 atoms): 849 to 1,496 s each on 16 vCPUs (AMD EPYC 9755, Intel Xeon 6975P-C).", "r²SCAN+rVV10 force constants by finite differences in the DFT code (4 atoms): 80 s on 8 vCPUs (AMD EPYC).", "rev-vdW-DF2 single points on 3 structures in the DFT code, with a search for lower electronic states, 2 runs (84 atoms): 163 to 873 s each on 16 vCPUs (AMD EPYC, Intel Xeon).", "RPBE single points on 3 structures in the DFT code, with a search for lower electronic states, 2 runs (84 atoms): 183 to 196 s each on 16 vCPUs (Intel Xeon).", "HSE06-D3(BJ) single points on 3 structures in the DFT code, with a search for lower electronic states (84 atoms): 2,786 s on 16 vCPUs (Intel Xeon).", "search for open lines to the bond with the learned potential PET-MAD and D3(BJ) (84 atoms): 743 s on 16 vCPUs (AMD EPYC).", "r²SCAN+rVV10 search for a direct attack in the DFT code, with the learned potential PET-MAD choosing the steps, 3 runs (84 atoms): 473 to 2,275 s each on 16 vCPUs (AMD EPYC, Intel Xeon).", "first guesses at the step's saddles with the learned potential PET-MAD and D3(BJ) (84 atoms): 385 s on 16 vCPUs (AMD EPYC).", "relaxations with a learned potential, and not DFT (84 atoms): 36 s on one shared H100.", "checks of the proposed structures with the learned potential PET-MAD and D3(BJ) (84 atoms): 18 s on 8 vCPUs (AMD EPYC).", "search for an intact product with the learned potential PET-MAD and D3(BJ) (84 atoms): 517 s on 16 vCPUs (AMD EPYC).", "HSE06-D3(BJ) single point, with a search for lower electronic states, 2 runs (80 to 84 atoms): 16 to 17 s each on one H100.", "ωB97M-V single point, with a search for lower electronic states (84 atoms): 45 s on one H100.", "HSE06-D3(BJ) single points on 3 structures in the DFT code, with a search for lower electronic states (84 atoms): 49 s on one H100.", "single points of a molecule or a capped cluster in HSE06-D3(BJ), ωB97M-V, r²SCAN+rVV10, in a triple-zeta basis, in the DFT code, 5 runs (4 to 29 atoms): 7 to 52 s each on 8 vCPUs (AMD EPYC).", "CCSD(T) of a molecule or a capped cluster in a triple-zeta basis, with MP2 in a quadruple-zeta one, in the DFT code, 4 runs (25 to 29 atoms): 146 to 361 s each on 32 vCPUs (AMD EPYC, Intel Xeon).", "CCSD(T) of a molecule or a capped cluster in a triple-zeta basis, with MP2 in a quadruple-zeta one, in the DFT code (4 atoms): 7 s on 8 vCPUs (AMD EPYC)."]}